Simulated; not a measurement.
{"formula": "Ag2Zr(BO3)2", "space_group": "C2/m", "property": "relaxed structure and formation energy", "method": {"name": "r²SCAN", "program": "dft", "known_error": "On oxides and halides in our tests, it missed measured formation enthalpies by 0.07 eV per atom and volumes by 1% on average. Its competing phases and elements may have used one too. Put on one zero, their energies agreed within 0.13 meV per atom in nine of ten, but about one magnetic run in fifty ended in another state."}, "notes": ["A learned potential took the relaxation's first steps, and DFT finished it. No distortion of lower symmetry was looked for, except any that an order of spins or orbitals brings, so the crystal may be unstable against one.", "The hull is built from a list of measured and predicted phases of these elements, in the same method. Most of those were relaxed by a learned potential and then loosely by DFT, which in a few left the potential's cell as it was.", "In our tests the cohesive energies of 22 transition metals missed by 0.4 eV per atom on average, and a compound carries its elements' errors in proportion.", "A label such as O1 counts that element's sites, in the structure's order.", "Our list of phases has no other structure of this formula, so none was compared.", "r²SCAN puts Cu's and Ag's filled d levels too high, so such a compound's gap is typically 0.8 to 1.5 eV too narrow, and can close."], "values": {"formation_energy_eV_per_atom": -2.196, "energy_above_hull_meV_per_atom": 50, "cohesive_energy_eV_per_atom": 5.91, "band_gap_eV": 1.8, "gap_is_direct": false, "least_direct_gap_eV": 2.01, "density_g_per_cm3": 5.42, "volume_Å3_per_atom": 11.83, "magnetic_order": "none", "dimensions_of_bonding": 3, "is_polar": false, "nearest_neighbours_Å": {"B–O": 1.36, "Zr–O": 2.06, "Ag–O": 2.55}, "neighbours": {"Ag": "8 O at 2.55 to 2.85 Å and 1 Ag at 2.83 Å [1 more O at 3.28 Å]", "Zr": "6 O (2 at 2.06 and 4 at 2.10 Å) [ZrO₆ octahedron]", "B": "3 O (1 at 1.36 and 2 at 1.38 Å)", "O1": "1 B at 1.36 Å, 1 Zr at 2.06 Å (B–O–Zr 159°) and 2 Ag at 2.82 Å", "O2": "1 B at 1.38 Å, 1 Zr at 2.10 Å (B–O–Zr 136°) and 3 Ag (1 at 2.55, 1 at 2.57 and 1 at 2.85 Å)"}, "shortest_distances_of_other_pairs_Å": {"Ag–B": 2.97, "Ag–Zr": 3.52}, "lowest_mixture_of_other_formulas": [{"formula": "Ag3B5O9", "space_group": "P2_12_12_1", "share_of_atoms": 0.515, "formation_energy_eV_per_atom": -1.956, "structure_is_from": "the Materials Project"}, {"formula": "ZrO2", "space_group": "P2_1/c", "share_of_atoms": 0.273, "formation_energy_eV_per_atom": -3.742, "structure_is_from": "the Materials Project"}, {"formula": "Ag3BO3", "space_group": "R-3c", "share_of_atoms": 0.212, "formation_energy_eV_per_atom": -1.028, "structure_is_from": "the Materials Project"}], "energy_above_that_mixture_meV_per_atom": 50}, "structure": {"cell": {"a": 9.078, "b": 5.266, "c": 6.596, "beta": 124.36}, "sites": [["Ag", "4i", 0.1889, 0, 0.6348], ["Zr", "2a", 0, 0, 0], ["B", "4i", 0.4375, 0, 0.2256], ["O", "4i", 0.2744, 0, 0.1885], ["O", "8j", 0.0232, 0.2756, 0.2457]], "relaxed_in": "r²SCAN", "before_relaxation": {"source": "a calculated one from the Alexandria database", "space_group": "C2/m", "cell": {"a": 9.163, "b": 5.328, "c": 6.774, "beta": 123.85}, "sites": [["Ag", "4i", 0.1873, 0, 0.6215], ["Zr", "2a", 0, 0, 0], ["B", "4i", 0.4355, 0, 0.2205], ["O", "4i", 0.2729, 0, 0.1829], ["O", "8j", 0.0221, 0.2768, 0.2415]]}}, "notes_on_the_results": {"notes": ["Through its 8 O, Ag shares a face with 1 Ag, edges with 2 Ag, 4 Zr and 3 B, and corners with 6 Ag and 2 B. Through its 6 O, Zr shares edges with 8 Ag, and corners with 6 B. Through its 3 O, B shares edges with 3 Ag, and corners with 2 Ag and 3 Zr.", "The formation energy is relative to fcc Ag, ω-Zr (lower in r²SCAN than its usual form), α-rhombohedral B and O₂ molecules.", "No moments survive from a start with parallel spins.", "The band gap is indirect, from a point near k = (0.74, 0, −0.6) to Γ. The least direct gap lies at Γ. Here k is in the reciprocal axes of the conventional cell."]}, "run_times": {"relaxation_and_ground_state": ["The learned potential PET-MAD, first guess at the structure, which DFT may not use (11 atoms): 10 s on 4 vCPUs (AMD EPYC).", "r²SCAN single point, 2 runs (11 atoms): 15 s (75 k-points, spin-polarised) and 16 s (294 k-points) on 4 vCPUs (AMD EPYC).", "r²SCAN relaxation (11 atoms, 75 k-points, 7 steps): 11 s on 4 vCPUs (AMD EPYC).", "r²SCAN single point with band energies, 3 runs (11 atoms, 75 k-points): from 7 s (bands at 15 k-points) to 17 s (bands at 133 k-points) on 4 vCPUs (AMD EPYC), summing to 32 s.", "Together these used 5.6 vCPU-minutes."]}}